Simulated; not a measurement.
{"formula": "YSc5N6", "space_group": "C2/m", "property": "point defect", "of": {"defect": "interstitial H"}, "method": {"name": "HSE06 supercell at one k-point, with the atoms held where r²SCAN left them after a search in PBEsol, and corrected for its size", "program": "VASP 6.6.1, with our DFT code for the band gap and the permittivities, and pydefect 0.10.1 for the correction", "known_error": "Hydrogen's levels were 0.09 eV from measured ones on average in eight semiconductors."}, "notes": ["Charges from +1 to −1 were calculated, in a supercell of 72 atoms whose images lie 9.7 Å apart. There, at one mean-value k-point, away from Γ, VASP relaxed 13 defect structures with PBEsol, and then, with r²SCAN, the best at each charge that the defect held. A relaxation stops, often at its first step in the second functional, once it is predicted to gain under 4 meV more in the first or 8 meV in the second, and that gain is counted. One that runs out of steps may have up to 50 meV left. The size correction (after Kumagai and Oba) uses a static permittivity of 61 to 68 by axis.", "Only its likeliest places were calculated, so a lower one may have been missed. Only the nearest neighbours are listed, so longer bonds may be left out.", "A shallow level's depth isn't the hybrid's own, since the model takes its mass and permittivity from the study in r²SCAN."], "caution": "Some of these results are doubtful; see the notes after them.", "values": {"host_band_gap_eV": 0.95, "stable_charges": [1, 0], "transition_levels": [{"charges": "+1/0", "above_valence_band_eV": 0.95, "below_conduction_band_eV": 0.0, "kind": "shallow donor"}]}, "structure": {"cell": {"a": 5.6, "b": 9.701, "c": 5.595, "beta": 109.46}, "sites": [["Y", "2a", 0, 0, 0], ["Sc", "2d", 0, 0.5, 0.5], ["Sc", "4g", 0, 0.3337, 0], ["Sc", "4h", 0, 0.1689, 0.5], ["N", "4i", 0.2582, 0, 0.7446], ["N", "8j", 0.2434, 0.3284, 0.7453]], "relaxed_in": "r²SCAN", "starting_structure": "a calculated one from the Alexandria database"}, "ground_state": {"method": "r²SCAN", "program": "our DFT code", "energy_above_hull_meV_per_atom": 39, "magnetic_order": "none"}, "notes_on_the_results": {"notes": ["VASP then ran HSE06 on two of the defect's structures and on the perfect cell, with the atoms held. Those are the states that were stable in r²SCAN or might become so, and the hybrid hasn't tested any other charge. The valence-band top is the perfect cell's highest level, moved by r²SCAN's step from its k-point to the true top, and the gap of 1.0 eV is HSE06's by our DFT code.", "As the Fermi level rises through the gap, the defect's charge goes from +1 to 0. (+1/0) is shallow: no deeper state of its electron was found, and a hydrogen-like model with a calculated band mass of 0.25 free-electron masses binds it by under 0.01 eV. No negative state was found to be stable in the gap.", "Counting from the valence-band top, the study from r²SCAN's energies, in the same gap, has (+1/0) shallow, under 0.01 eV from the conduction-band bottom by a hydrogen-like model.", "At a charge of +1, it has 1 N at 1.02 Å.", "In HSE06 some of the charge is in a band at a charge of 0, so that state is left out.", "These further numbers aren't settled. A state at a charge of 0 isn't counted, since some of the charge is in a band. If it is counted, then by HSE06's own states, at +1 and 0, (+1/0) lies 0.32 eV inside the conduction band. The energy of so spread an electron depends on the cell. At its one k-point, the perfect crystal's lowest empty level lies 0.54 eV above the conduction-band bottom, and the electron gains up to 0.15 eV by exchange with itself.", "The remaining notes are on the crystal's structure and ground state.", "In r²SCAN, a gap as narrow as this crystal's is often half the real one, or less."]}, "run_times": {"this_property": ["Our DFT code, r²SCAN single point (12 atoms, 4×4×4 k-mesh): 7 s on 4 vCPUs (Intel Xeon 6975P-C).", "Our DFT code, HSE06 single point with band energies (12 atoms, 5×5×5 k-mesh, bands at 2 k-points): 1.9 min on 16 vCPUs (Intel Xeon).", "Our DFT code, r²SCAN single point with band energies (12 atoms, 135 k-points, bands at 4 k-points): 12 s on 4 vCPUs (Intel Xeon 6975P-C).", "Our DFT code, r²SCAN DFPT Γ-point phonons, permittivity and Born charges with their ground state (12 atoms, 180 k-points, 8×8×8 k-mesh for the density and further k-points of its own for the field's response): 1.9 min on 16 vCPUs (AMD EPYC).", "pydefect, finite-size charge corrections, 14 runs: 2 to 3 s each on 4 vCPUs (AMD EPYC), summing to 40 s.", "Its runs, timed or not, include those on the perfect crystal, and the semilocal search for the defect's structures."]}}